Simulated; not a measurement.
{"formula": "Sc2CoNiIn4", "space_group": "Amm2", "property": "magnetic ground state among collinear orders", "method": {"name": "r²SCAN", "program": "dft", "known_error": "On metals of V to Ni other than oxides and halides in our tests, it told rightly whether a magnet has a net moment or is an antiferromagnet in 82 of 96, made strong magnets' net moments 14% too large on average, and gave moments to 13 of 22 that have no magnetic order. Its competing phases and elements may have used any of our builds. Put on one zero, their energies agreed within 0.13 meV per atom in nine of ten, but about one magnetic run in fifty ended in another state."}, "notes": ["The moments are spins alone, and a site's is that within a sphere whose radius is about 0.4 of its atom's shortest bond.", "A label such as Sc1 counts that element's sites, in the structure's order.", "r²SCAN puts the magnetic metals Cr, Fe and Co too low in energy beside many of their compounds, so one that has been made can seem unstable, most of all where that element is among its competing phases.", "Plain r²SCAN's moments in the antiferromagnetic metals that we tested were about right where the measured ones are large, but 1 to 2 μB too high where those are about 2 μB or less. Plain r²SCAN also gives moments, small or large, to many metals that have no magnetic order."], "caution": "Some of these results are doubtful; see the notes after them.", "structure": {"cell": {"a": 7.311, "b": 4.156, "c": 10.016}, "sites": [["Sc", "2a", 0, 0, 0], ["Sc", "2b", 0.5, 0, 0.1397], ["Co", "2a", 0, 0, 0.2868], ["Ni", "2b", 0.5, 0, 0.8587], ["In", "4c", 0.2025, 0, 0.7131], ["In", "4c", 0.2995, 0, 0.43]], "relaxed_in": "r²SCAN", "starting_structure": "a calculated one from the Open Quantum Materials Database"}, "values": {"magnetic_order": "antiferromagnetic", "kind_of_order_is_decided_in_this_method": true, "net_moment_μB_per_formula_unit": 0.0, "site_moments_μB": {"Sc1": [0.05, -0.05], "Sc2": [0.04, -0.04, 0.0], "Co": [1.0, -1.0]}, "list_of_orders": [{"order": "the ground state's order (spins opposed in all of the Co–Co pairs at 4.22 Å, half at 5.42 Å and half at 7.21 Å)", "energy_meV_per_magnetic_atom": -6.2}, {"order": "spins opposed in all of the Co–Co pairs at 4.22 Å, half at 5.42 Å and all at 7.21 Å (0.8 μB on Co)", "energy_meV_per_magnetic_atom": -5.7}, {"order": "spins opposed in all of the Co–Co pairs at 4.22 Å, half at 5.42 Å and none at 7.21 Å (0.8 μB on Co)", "energy_meV_per_magnetic_atom": -5.4}, {"order": "spins opposed in none of the Co–Co pairs at 4.22 Å, all at 5.42 Å and none at 7.21 Å (0.7 μB on Co)", "energy_meV_per_magnetic_atom": -1.8}, {"order": "parallel spins (0.8 μB on Co)", "energy_meV_per_magnetic_atom": 0}]}, "ground_state": {"method": "r²SCAN", "program": "dft", "energy_above_hull_meV_per_atom": 75}, "notes_on_the_results": {"notes": ["By their coarse meshes of k-points, the list's energies can be several meV off.", "Started from a learned potential's guess instead, DFT relaxes the crystal into another form, with space group Amm2 and 19.01 Å³ per atom, which is 6 meV per atom lower, and which the energy above the hull doesn't count. That form is antiferromagnetic, with moments of up to 1.22 μB within atomic spheres.", "Spins are opposed in all of the Co–Co pairs at 4.16 Å and in half at 5.42 Å. The spins form (120) layers 2.0 Å apart, two up and two down.", "This is the lowest state found from eight collinear starts. The list's distances and energies, per Co, are from rougher runs with fewer k-points, on the structure relaxed from parallel spins. With the two compared states relaxed and with the full k-points, this state lies 8.6 meV per Co below parallel spins. The list leaves out further states, from +2.7 up."]}}